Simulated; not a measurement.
{"material": "Ni₃Al₄ with Fe on 10 of 24 Ni sites and Sb on 10 of 32 Al sites", "family": "alloyed compounds of solder joints and wire bonds", "design": {"compound": "Ni3Al4", "pad_additive": "Fe", "pad_percent": 40, "solder_additive": "Sb", "solder_percent": 30}, "method": "r²SCAN with PAW at 550 eV and 0.25 eV of Methfessel–Paxton smearing, on a k-mesh that stands for a block about 54 Å wide (80 Å for cells of up to eight atoms). The cell and atoms are relaxed within their starting symmetry, from a measured structure or a listed one that a learned potential may have relaxed. Additives sit where the learned potential PET-MAD, by relaxing candidates, finds them lowest. The elements and rivals were relaxed beforehand in the same way. Where a crystal has no moments and its bands overlap by under 0.4 eV, its gap is given too, in r²SCAN and HSE06, without spin–orbit coupling.", "check_against_measurements": {"summary": "For plain compounds the change of volume passed its check against diffraction, where differences between two missed by 1.6 percentage points (root mean square, 106 crystals), or 2.1 for those of Fe and Co (19). So did an additive's effect on it in alloys without Fe or Co, missing by 0.8 in 10 series. The heat was compared with calorimetry on 52 crystals, and on 11 additions, whose effects it missed by 3.7 kJ for each mole of atoms, against a bar of 2.5, and the energy above rivals is unchecked.", "properties": {"change of volume": {"bar": "missed, with an error in an additive's effect of 1.01 percentage points in alloys with Fe or Co, the only ones that missed, against a bar of 1 and 1.7 for predicting no change", "least_change_taken_as_resolved": "2.2 percentage points"}, "heat of reaction": {"bar": "missed, with an error in a change of 11 kJ for each mole of atoms, against a bar of 8 and 27 for predicting no change", "least_change_taken_as_resolved": "11.1 kJ/mol of atoms"}}}, "no_result": "The electrons did not reach self-consistency.", "run_times": ["search of arrangements with the learned potential PET-MAD (56 atoms): 1,359 s on 16 vCPUs (AMD EPYC).", "a step, with no result: 2,861 s on 60 vCPUs (AMD EPYC)."]}